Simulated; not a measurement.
{"formula": "Mg3Au2Zn9", "space_group": "Immm", "property": "Mössbauer parameters", "of": {"nucleus": "197Au"}, "method": {"name": "r²SCAN", "program": "dft", "known_error": "Those of linear gold(I) were 11 to 38% too small, and those of square-planar gold(III) up to 1.9 mm/s off, most of all where the measured one is near zero."}, "notes": ["Spin–orbit coupling is left out, which can move the gradients at and beside Au. In our tests it moved some heavy elements' by next to nothing, and Bi's in Bi₂Se₃ by over half.", "The line was fitted to shifts from −1.47 to +2.45 mm/s, so one outside that range may be further off."], "values": {"sites": {"Au": {"isomer_shift_mm_per_s": null, "quadrupole_splitting_mm_per_s": 1.86, "Vzz_1e21_V_per_m2": 17.2, "asymmetry": 0.36, "Vzz_axis": "along b"}}}, "structure": {"cell": {"a": 4.24, "b": 8.666, "c": 12.714}, "sites": [["Mg", "2a", 0, 0, 0], ["Mg", "4i", 0, 0, 0.3125], ["Au", "4h", 0, 0.2106, 0.5], ["Zn", "2d", 0.5, 0, 0.5], ["Zn", "8l", 0, 0.269, 0.1252], ["Zn", "8l", 0, 0.3562, 0.3146]], "relaxed_in": "r²SCAN", "starting_structure": "a guess, made by putting other elements into a known structure and scaling its cell"}, "ground_state": {"method": "r²SCAN", "program": "dft", "energy_above_hull_meV_per_atom": 90, "magnetic_order": "none"}, "notes_on_the_results": {"notes": ["The parameters are for atoms at rest. Velocities are for the γ ray of 77.3 keV. The splitting has the sign of eQVzz, for the ground level's tabulated quadrupole moment Q of +547 mb (Stone, IAEA, INDC(NDS)-0833, 2021).", "At Au the isomer shift comes out as +2.99 mm/s.", "By Löwdin's projections in the DFT code, Au's d orbitals hold 9.78 electrons, and dxy + dx²−y² − (dxz + dyz)/2 − dz² is −0.04, with z along the axis of Vzz. These counts move charge from anions to cations, so they compare only between sites with like neighbours, and to about 0.03 electron. A positive imbalance makes Vzz more positive, but uneven p orbitals, which aren't counted, often outweigh it.", "The isomer shift is against a source in Pt, from the density at the nucleus by a straight line that is fitted to the measured shifts of 12 sites. It misses those by nearly a fifth of their range, so the shift isn't given as a value."]}, "run_times": {"this_property": ["r²SCAN single point with electric field gradients (14 atoms, 864 k-points): 1.7 min on 4 vCPUs (Intel Xeon).", "r²SCAN single point with electric field gradients on a coarser k-mesh as a check (14 atoms, 400 k-points): 60 s on 4 vCPUs (Intel Xeon).", "r²SCAN single point (14 atoms, 400 k-points): 20 s on 16 vCPUs (Intel Xeon).", "Together these used 16 vCPU-minutes."]}}